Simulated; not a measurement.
{"formula": "CuPdP2O7", "space_group": "C2", "property": "magnetic ground state among collinear orders", "method": {"name": "r²SCAN", "program": "dft", "known_error": "On insulators without a U in our tests, it told rightly whether a magnet has a net moment or is an antiferromagnet in 124 of 135, missed measured ordered moments by 0.4 μB on average, and gave an order to 9 of 22 that really have none. Its competing phases and elements may have used any of our builds. Put on one zero, their energies agreed within 0.13 meV per atom in nine of ten, but about one magnetic run in fifty ended in another state."}, "notes": ["The moments are spins alone, and a site's is that within a sphere whose radius is about 0.4 of its atom's shortest bond.", "A label such as O2 counts that element's sites, in the structure's order.", "r²SCAN binds monovalent Cu in oxides too weakly against divalent Cu and the metal, by about 0.1 eV for each Cu atom in our test against measurement. So it makes Cu₂O unstable against CuO and Cu, though the real one is stable."], "caution": "Some of these results are doubtful; see the notes after them.", "values": {"magnetic_order": "antiferromagnetic", "kind_of_order_is_decided_in_this_method": true, "net_moment_μB_per_formula_unit": 0.0, "site_moments_μB": {"Cu": [0.73, -0.73], "O2": [0.03, -0.03], "O3": [0.04, -0.04]}, "list_of_orders": [{"order": "the ground state's order (spins opposed in none of the Cu–Cu pairs at 4.66 Å and all at 5.55 Å)", "energy_meV_per_magnetic_atom": -19.6}, {"order": "spins opposed in all of the Cu–Cu pairs at 4.66 Å and none at 5.55 Å", "energy_meV_per_magnetic_atom": -19.6}, {"order": "spins opposed in all of the Cu–Cu pairs at 4.66 Å and half at 5.55 Å", "energy_meV_per_magnetic_atom": -10.1}, {"order": "spins opposed in none of the Cu–Cu pairs at 4.66 Å and half at 5.55 Å", "energy_meV_per_magnetic_atom": -10.1}, {"order": "parallel spins", "energy_meV_per_magnetic_atom": 0}]}, "structure": {"cell": {"a": 7.377, "b": 8.292, "c": 4.661, "beta": 112.17}, "sites": [["Cu", "2a", 0, 0, 0], ["Pd", "2a", 0, 0.3757, 0], ["P", "4c", 0.1826, 0.6821, 0.4181], ["O", "2b", 0, 0.6345, 0.5], ["O", "4c", 0.1407, 0.182, 0.2664], ["O", "4c", 0.1631, 0.8466, 0.2779], ["O", "4c", 0.2014, 0.5463, 0.2128]], "relaxed_in": "r²SCAN", "starting_structure": "a calculated one from the Open Quantum Materials Database"}, "ground_state": {"method": "r²SCAN", "program": "dft", "energy_above_hull_meV_per_atom": 37}, "notes_on_the_results": {"notes": ["By their coarse meshes of k-points, the list's energies can be several meV off.", "The crystal's relaxation moved far from the starting structure.", "The crystal lies 37 meV per atom above another structure of this formula, one built by analogy with a form of HgPdP₂O₇, in space group C2/c.", "Spins are parallel out to 4.66 Å, and opposed in all of the Cu–Cu pairs at 5.55 Å and in all at 6.29 Å. The spins form alternating (010) layers, 4.1 Å apart.", "This is the lowest state found from 11 collinear starts. The list's distances and energies, per Cu, are from rougher runs with fewer k-points, on the structure relaxed from parallel spins. With the full k-points, and relaxed only where that promised a gain, this state lies 19.6 meV per Cu below parallel spins. Relaxing this order promised next to no gain, so its structure is the one to which the parallel start relaxed. The list leaves out further states, from 0.0 up.", "Without a U, the gap in r²SCAN of a compound with moments on an open d shell can be several times too narrow."]}}